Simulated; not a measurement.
{"formula": "C30H18CuN2O8Re2S10", "space_group": "P-1", "property": "orbital make-up of the electronic states", "method": {"name": "r²SCAN+rVV10, with Löwdin's projections of the states", "program": "our DFT code", "known_error": "In our tests on 61 crystals, our DFT code and VASP agreed within 0.05 eV on a centre and 1 point on a share nine times in ten, but another choice of orbitals often changes a share by 10 to 60% of itself, and typically moves a centre by 0.1 eV, or by 0.3 for an early metal's d and 0.7 for a metal's p."}, "notes": ["Our DFT code projects the states on free atoms' orbitals, made orthogonal by Löwdin's method, and our own script averages over energy, so counts and shares are approximate.", "A shell's centre is the mean energy of the middle 80% of its filled states, over all its element's atoms, and its marks are the means around their 10% and 90% points. Its count includes its share of the bonds, so a formally empty shell has one too.", "Energies are from the valence-band top, and states are counted down to −12 eV. A shell may have gaps between its marks, so its centre is a mean and needn't be a level. Weight in a distant band can pull a mark far out, and the centre too.", "The shares of the highest filled and the lowest empty state are means over any states that are degenerate with them. Those within 0.3 eV can differ, since a flatter band nearby can outweigh that state.", "The rest of the states lies in shells that aren't named, such as most elements' outer s, or in no orbital, as between the atoms. Most metals' empty p shells aren't projected on, so their neighbours' counts and shares take in part of that weight.", "These states are calculated without spin–orbit coupling, which would split Re 5d.", "The remaining notes are on the crystal's structure and ground state.", "r²SCAN+rVV10 can choose the wrong magnetic order, or give one to a crystal that really has none."], "caution": "Some of these results are doubtful; see the notes after them.", "values": {"filled_shells": {"N 2p": {"electrons_per_atom": 3.5, "centre_eV": -6.41, "lower_mark_eV": -10.4, "upper_mark_eV": -2.9}, "H 1s": {"electrons_per_atom": 0.7, "centre_eV": -7.45, "lower_mark_eV": -10.9, "upper_mark_eV": -4.7}, "Cu 3d": {"electrons_per_atom": 9.7, "centre_eV": -1.44, "lower_mark_eV": -3.0, "upper_mark_eV": -0.9}, "Re 5d": {"electrons_per_atom": 3.9, "centre_eV": -6.53, "lower_mark_eV": -7.0, "upper_mark_eV": -5.9}, "C 2p": {"electrons_per_atom": 2.7, "centre_eV": -6.22, "lower_mark_eV": -10.3, "upper_mark_eV": -2.4}, "O 2p": {"electrons_per_atom": 4.7, "centre_eV": -4.33, "lower_mark_eV": -6.7, "upper_mark_eV": -2.9}, "S 3p": {"electrons_per_atom": 3.7, "centre_eV": -5.12, "lower_mark_eV": -9.1, "upper_mark_eV": -2.1}}, "shares_within_0.3_eV_of_the_valence_band_top_percent": {"S 3p": 55, "C 2p": 39, "N 2p": 2, "Cu 3d": 1, "the rest": 2}, "shares_within_0.3_eV_of_the_conduction_band_bottom_percent": {"S 3p": 57, "C 2p": 38, "N 2p": 2, "the rest": 2}, "shares_of_the_highest_filled_state_percent": {"S 3p": 60, "C 2p": 38, "the rest": 2}, "shares_of_the_lowest_empty_state_percent": {"S 3p": 55, "C 2p": 38, "N 2p": 3, "the rest": 3}, "other_spins_edge_below_the_valence_band_top_eV": 0.12, "other_spins_edge_above_the_conduction_band_bottom_eV": 0.82, "top_and_bottom_have_opposite_spins": true}, "structure": {"cell": {"a": 8.698, "b": 10.18, "c": 10.698, "alpha": 74.75, "beta": 86.7, "gamma": 73.02}, "sites": [["N", "2i", 0.1696, -0.003, 0.8851], ["H", "2i", 0.1044, 0.8378, 0.2574], ["H", "2i", 0.1139, 0.7732, 0.4987], ["H", "2i", 0.1252, 0.1395, 0.3787], ["H", "2i", 0.1565, 0.3507, 0.8208], ["H", "2i", 0.2889, 0.8947, 0.1204], ["H", "2i", 0.3528, 0.5669, 0.0684], ["H", "2i", 0.3827, -0.004, 0.4916], ["H", "2i", 0.3385, 0.5465, 0.877], ["H", "2i", 0.3752, 0.2201, 0.9877], ["Cu", "1a", 0, 0, 0], ["Re", "2i", 0.0348, 0.2961, 0.0937], ["C", "2i", 0.0006, 0.1257, 0.6876], ["C", "2i", 0.0036, 0.8386, 0.4463], ["C", "2i", 0.133, 0.1141, 0.4834], ["C", "2i", 0.1454, 0.0431, 0.7523], ["C", "2i", 0.25, 0.331, 0.751], ["C", "2i", 0.2781, 0.0338, 0.5464], ["C", "2i", 0.2841, 0.0009, 0.6812], ["C", "2i", 0.3224, 0.9262, 0.918], ["C", "2i", 0.3795, 0.8711, 0.049], ["C", "2i", 0.3899, 0.3464, 0.5337], ["C", "2i", 0.4068, 0.5031, 0.1612], ["C", "2i", 0.4067, 0.2592, 0.7845], ["C", "2i", 0.4233, 0.3856, 0.4047], ["C", "2i", 0.4358, 0.5552, 0.8107], ["C", "2i", 0.4655, 0.2004, 0.9149], ["O", "2i", 0.0726, 0.6466, 0.7799], ["O", "2i", 0.0912, 0.7088, 0.024], ["O", "2i", 0.1543, 0.1239, 0.1539], ["O", "2i", 0.1604, 0.3998, 0.0255], ["S", "2i", 0.1985, 0.4037, 0.5919], ["S", "2i", 0.2748, 0.4821, 0.2864], ["S", "2i", 0.3814, 0.6468, 0.6519], ["S", "2i", 0.4464, 0.9076, 0.7861], ["S", "2i", 0.4628, 0.7518, 0.3468]], "relaxed_in": "r²SCAN+rVV10", "starting_structure": "a measured one from the Crystallography Open Database"}, "ground_state": {"method": "r²SCAN+rVV10", "program": "our DFT code", "energy_above_hull_meV_per_atom": 305, "magnetic_order": "ferromagnetic", "kind_of_order_is_decided_in_this_method": false}, "notes_on_the_results": {"notes": ["What a shell has below the lowest energy that is counted, as in the 2s bands of N, O and F, is left out, so its count can be short. That limit may run through a band here, so the marks and centres of N 2p, H 1s and C 2p may depend on it.", "The remaining notes are on the crystal's structure and ground state.", "Its volume ends 5% smaller than in the measured structure from which it began. The calculation leaves out thermal and zero-point expansion.", "The magnetic order is undecided, since no order with opposed spins was tried. DFT often gives a metal weak moments that the real one lacks, so this one's may not be real.", "The ground state's band edges weren't searched for again with spin–orbit coupling, so its gap with that may be too wide.", "In r²SCAN+rVV10, a gap as narrow as this crystal's is often half the real one, or less."]}, "run_times": {"this_property": ["Our DFT code, r²SCAN+rVV10 single point with density of states (71 atoms, 80 k-points, 252-point k-mesh for the density of states, spin-polarised): 20 min on 16 vCPUs (Intel Xeon)."]}}